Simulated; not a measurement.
{"formula": "KBH4", "space_group": "P4_2/nmc", "property": "point defect", "of": {"defect": "Si on B's site"}, "method": {"name": "HSE06 supercell at one k-point, with the atoms held where r²SCAN left them after a search in PBEsol, and corrected for its size", "program": "VASP 6.6.1, with our DFT code for the band gap and the permittivities, and pydefect 0.10.1 for the correction"}, "notes": ["Charges from +1 to −1 were calculated, in a supercell of 96 atoms whose images lie 11.4 Å apart. There, at one mean-value k-point, away from Γ, VASP relaxed eleven defect structures with PBEsol, and then, with r²SCAN, the best at each charge that the defect held. A relaxation stops, often at its first step in the second functional, once it is predicted to gain under 4 meV more in the first or 8 meV in the second, and that gain is counted. One that runs out of steps may have up to 50 meV left. The size correction (after Kumagai and Oba) uses a static permittivity of 4.2 to 4.6 by axis.", "Only the nearest neighbours are listed, so longer bonds may be left out.", "The remaining notes are on the crystal's structure and ground state.", "The gap in r²SCAN is typically 20 to 30% too narrow, by our tests."], "caution": "Some of these results are doubtful; see the notes after them.", "structure": {"origin_choice": 2, "cell": {"a": 4.676, "c": 6.555}, "sites": [["K", "2a", 0.75, 0.25, 0.75], ["B", "2b", 0.75, 0.25, 0.25], ["H", "8g", 0.25, 0.5362, 0.6423]], "relaxed_in": "r²SCAN", "starting_structure": "a measured one, of the deuterated compound, from the Crystallography Open Database"}, "values": {"host_band_gap_eV": 7.4, "stable_charges": [1, 0, -1], "transition_levels": [{"charges": "+1/0", "above_valence_band_eV": 5.26, "below_conduction_band_eV": 2.14}, {"charges": "0/-1", "above_valence_band_eV": 5.54, "below_conduction_band_eV": 1.86}]}, "ground_state": {"method": "r²SCAN", "program": "our DFT code", "energy_above_hull_meV_per_atom": 0, "magnetic_order": "none"}, "notes_on_the_results": {"notes": ["VASP then ran HSE06 on three of the defect's structures and on the perfect cell, with the atoms held. Those are the states that were stable in r²SCAN or might become so, and the hybrid hasn't tested any other charge. The valence-band top is the perfect cell's highest level, moved by r²SCAN's step from its k-point to the true top, and the gap of 7.4 eV is HSE06's by our DFT code.", "As the Fermi level rises through the gap, the defect's charge goes from +1 to 0, then −1. (+1/0) lies 5.26 eV above the valence-band top and 2.14 eV below the conduction-band bottom. (0/−1) lies 5.54 eV above the valence-band top and 1.86 eV below the conduction-band bottom.", "Counting from the valence-band top, the study from r²SCAN's energies, in the same gap, has (+1/0) at 5.13 eV; (0/−1) at 5.53 eV.", "At a charge of +1, it has 4 H at 1.47 Å, where B had 4 H at 1.22 Å. At a charge of 0, with one unpaired electron and 75% of the atoms' spin on one Si and two H, it has 4 H at 1.51 to 1.60 Å, where B had 4 H at 1.22 Å, and one H atom has moved 1.3 Å off its site. At a charge of −1, it has 4 H at 1.55 to 1.69 Å, where B had 4 H at 1.22 Å, and one H atom has moved 1.6 Å off its site.", "HSE06 often makes so wide a gap too narrow, by a few tenths of an eV or, in the widest, by over 2 eV, so levels may lie further from one edge or both than is given, and one just inside the true gap may be missed."], "on_the_method": {"known_error": "Twenty donors' levels were 0.13 eV from measured ones on average, but the eight deeper than 0.1 eV were 0.3 off and the worst 1.2."}}, "run_times": {"this_property": ["Our DFT code, r²SCAN single point (12 atoms, 64 k-points): 6 s on 4 vCPUs (AMD EPYC).", "Our DFT code, HSE06 single point with band energies (12 atoms, 32 k-points, bands at 2 k-points): 12 s on 16 vCPUs (AMD EPYC).", "Our DFT code, r²SCAN single point with band energies (12 atoms, 180 k-points, bands at 4 k-points): 8 s on 4 vCPUs (AMD EPYC).", "Our DFT code, r²SCAN DFPT Γ-point phonons, permittivity and Born charges with their ground state (12 atoms, 64 k-points, further k-points of its own for the field's response): 12 s on 16 vCPUs (AMD EPYC).", "pydefect, finite-size charge corrections, 12 runs: 2 to 3 s each on 4 vCPUs, summing to 26 s.", "Its runs, timed or not, include those on the perfect crystal, and the semilocal search for the defect's structures."]}}